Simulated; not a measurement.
{"formula": "Sr6RhPd2", "space_group": "P2_1/c", "property": "plasma frequency and Fermi velocity", "method": {"name": "r²SCAN", "program": "The DFT code and BoltzTraP2 26.3.1", "known_error": "In our tests on 28 metals, its plasma frequencies missed the measured ones by 13% in the median and were mostly too high, most of all in the magnets Fe and FeSn, at 1.7 and 2.6 times the measured."}, "notes": ["BoltzTraP2 interpolated the bands from 1854 irreducible k-points. The sums over the Fermi surface are at 300 K, without spin–orbit coupling. The plasma frequency is Drude's, unscreened. All electrons are taken to have one mean free path λ, which isn't calculated. Correlations that make electrons heavier are left out."], "values": {"plasma_frequency_eV": 2.14, "rms_fermi_velocity_1e5_m_per_s": 3.26, "resistivity_times_mean_free_path_1e-16_ohm_m2": 37.5, "lowest_plasma_frequency_eV": 1.89, "highest_plasma_frequency_eV": 2.39, "resistivity_times_mean_free_path_along_best_axis_1e-16_ohm_m2": 32.0, "resistivity_times_mean_free_path_along_worst_axis_1e-16_ohm_m2": 44.6}, "structure": {"cell": {"a": 7.246, "b": 8.105, "c": 12.989, "beta": 123.54}, "sites": [["Sr", "4e", 0.0973, 0.183, 0.4333], ["Sr", "4e", 0.2503, 0.666, 0.4231], ["Sr", "4e", 0.398, 0.0498, 0.2463], ["Rh", "2a", 0, 0, 0], ["Pd", "4e", 0.1896, 0.1143, 0.7352]], "relaxed_in": "r²SCAN", "starting_structure": "a calculated one from the Alexandria database"}, "ground_state": {"method": "r²SCAN", "program": "dft", "energy_above_hull_meV_per_atom": 44, "magnetic_order": "none"}, "notes_on_the_results": {"notes": ["The plasma frequency is 2.39 eV at 2° from a, 2.12 along b and 1.89 at 2° from the normal to the ab plane, with a root mean square of 2.14. On their own k-mesh, these sums have 0.58 states per eV and atom at the Fermi level.", "The resistivity times λ is 32.0 × 10⁻¹⁶ Ω m² along a, 37.8 along b and 44.6 normal to the ab plane, with a harmonic mean of 37.5."]}, "run_times": {"this_property": ["r²SCAN single point with band energies, 10 runs (18 atoms, 72 k-points): from 13 s (bands at 40 k-points) to 2.0 min (bands at 927 k-points) on 16 vCPUs, summing to 12 min.", "BoltzTraP2, band interpolation and Boltzmann transport, 5 runs (18 atoms, 6 bands): from 3 s (40 irreducible k-points) to 19 s (1,854 irreducible k-points) on 4 vCPUs (AMD EPYC), summing to 33 s.", "Together these used 3.2 vCPU-hours."]}}